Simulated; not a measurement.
{"formula": "Cs3RhCl6", "space_group": "C2/m", "property": "electric field gradients and quadrupole couplings", "method": {"name": "r²SCAN+rVV10", "program": "dft", "known_error": "In our tests on 74 crystals, 83 quadrupole couplings of various elements lay typically 10% from the measured ones, and within 25% four times in five, though small ones can be far off."}, "notes": ["The gradients are for atoms at rest. Vzz is the tensor's principal value of largest size. A coupling is the size of eQVzz/h, for the isotope's tabulated quadrupole moment Q (Stone, IAEA, INDC(NDS)-0833, 2021). A site's number counts its element's sites in the structure's order.", "The remaining notes are on the crystal's structure and ground state.", "In our tests on compounds of Rh, Ir, Pd, Pt or Au with oxygen or a halogen, the gap in r²SCAN+rVV10 was typically 30 to 50% narrower than HSE06's, which may itself be too wide."], "structure": {"cell": {"a": 12.954, "b": 7.419, "c": 8.076, "beta": 122.36}, "sites": [["Cs", "2a", 0, 0, 0], ["Cs", "4i", 0.2351, 0, 0.737], ["Rh", "2d", 0, 0.5, 0.5], ["Cl", "4i", 0.2958, 0, 0.2329], ["Cl", "8j", 0.0451, 0.2772, 0.3415]], "relaxed_in": "r²SCAN+rVV10", "starting_structure": "a calculated one from the Open Quantum Materials Database"}, "values": {"sites": {"Cs1": {"Vzz_1e21_V_per_m2": -4.82, "asymmetry": 0.12, "isotope": "133Cs", "quadrupole_coupling_size_MHz": 0.4, "highest_NQR_line_MHz": 0.086}, "Cs2": {"Vzz_1e21_V_per_m2": 1.92, "asymmetry": 0.43, "isotope": "133Cs", "quadrupole_coupling_size_MHz": 0.159, "highest_NQR_line_MHz": 0.034}, "Rh": {"Vzz_1e21_V_per_m2": 0.75, "asymmetry": 0.15}, "Cl1": {"Vzz_1e21_V_per_m2": 18.2, "asymmetry": 0.07, "Vzz_axis": "towards a neighbouring Rh", "isotope": "35Cl", "quadrupole_coupling_size_MHz": 35.9, "highest_NQR_line_MHz": 18.0}, "Cl2": {"Vzz_1e21_V_per_m2": 18.0, "asymmetry": 0.04, "Vzz_axis": "towards a neighbouring Rh", "isotope": "35Cl", "quadrupole_coupling_size_MHz": 35.6, "highest_NQR_line_MHz": 17.8}}}, "ground_state": {"method": "r²SCAN+rVV10", "program": "dft", "energy_above_hull_meV_per_atom": 37, "magnetic_order": "none"}, "notes_on_the_results": {"notes": ["By Löwdin's projections, Cl1's p orbital along the axis of Vzz holds 1.60 electrons, and the two across it 1.90 each on average; Cl2's p orbital along the axis of Vzz holds 1.60 electrons, and the two across it 1.90 each on average. These counts move charge from anions to cations, so they compare only between sites with like neighbours, and to about 0.03 electron. In our tests such counts followed large changes of a gradient, but not always those of about 10%.", "The remaining notes are on the crystal's structure and ground state.", "Another structure of this formula, one built by analogy with a form of K₃RhCl₆, in space group P2_1/c, lies 32 meV per atom below the crystal."]}, "run_times": {"this_property": ["r²SCAN+rVV10 single point with electric field gradients (10 atoms, 120 k-points): 18 s on 16 vCPUs (Intel Xeon).", "r²SCAN+rVV10 single point (10 atoms, 120 k-points): 26 s on 16 vCPUs (Intel Xeon).", "Together these used 12 vCPU-minutes."]}}